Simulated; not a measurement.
{"material": "amorphous SiO₂/largely crystalline HfO₂ with an oxide layer of 75% Gd and 25% In", "family": "dipole layers between amorphous silica and largely crystalline hafnia", "design": {"dopant": "Gd", "codopant": "In", "share": 25}, "added_cations_1e14_per_cm2": {"Gd": 5.44, "In": 1.81}, "method": "Learned potentials made this structure. NEP89 quenched the two films, and PET-MAD relaxed them, and then, with every mass set to 25 u, melted the middle of the stack at 5000 K, held it at 3200 K for 4.5 ps, cooled it to 1400 K in 9 ps and then to 100 K, and relaxed it. r²SCAN in VASP at 420 eV (PAW, Γ point, dipole correction) then relaxed it for up to 12 steps, towards 0.12 eV/Å. Atoms tagged 0 stayed where the potentials put them, and those tagged 2 moved as one body. A threshold shift is the vacuum step of a blank, which is the same stack with a layer of HfO₂, less this stack's. The learned potential is poor for open 4f shells, so it melted Y in place of Gd, and only the DFT relaxation tells the two apart. There Gd is trivalent, with its 4f electrons held in the core, so their levels are left out of the gap. Our DFT code has no PAW file of Eu, Gd or Yb with 4f in the core, so VASP calculated these cells. The undoped ones are our DFT code's.", "check_against_measurements": "This method missed its check: for six elements, differences between mean shifts were 0.32 V off, where 0.25 was allowed and predicting no change gives 0.44. That supports a large change's direction, and not its size. The other quantities are unchecked. Measured with Gd alone, in other stacks: about −0.35 V from a cap of unknown dose, though +0.11 V without the gate's silicon overlayer (Caraveo-Frescas et al., Applied Physics Letters, 2012). No measured shift was compared for In.", "limits": "There is no silicon channel, gate metal or fixed charge, and the layer was put at the interface by hand. The potentials have no explicit long-range electrostatics. PET-MAD's energies favour large dipoles more than r²SCAN's do, so it probably exaggerates differences between layers. The slab's free faces can set its gap. The melt's height is fixed by an assumed volume for each oxide, which the added thickness mostly repeats.", "note": "This is one small glass. Its step scatters from glass to glass by 0.6 to 1.2 V, depending on the layer, so only the mean of many is a prediction. A state's shares are of its weight inside VASP's PAW spheres, and another division would give other shares.", "zero_of_the_shifts": "The blank only adds HfO₂ to HfO₂, which should shift nothing, yet its vacuum step lies 0.26 ± 0.05 V from that of the stack with no layer, for an unknown cause. So the zero of these shifts is unsure by about that much, and those from the blank were mostly more negative than the measured ones.", "threshold_shift_of_all_cells_V": {"mean": -0.324, "standard_error": 0.075, "cells": 127, "mean_from_the_stack_with_no_layer": -0.064}, "r2SCAN": {"vacuum_step_hafnia_less_silica_eV": -1.083, "slab_gap_eV": 3.749, "highest_filled_state_shares": {"Si": 0.0, "O": 0.99, "Hf": 0.0, "Gd": 0.0, "In": 0.0}, "lowest_empty_state_shares": {"Si": 0.03, "O": 0.39, "Hf": 0.04, "Gd": 0.1, "In": 0.44}, "threshold_shift_V": -0.457, "largest_force_left_eV_per_angstrom": 0.261, "dopants": {"Gd": {"effective_coordination_number": 5.31, "oxygen_bond_angstrom": 2.287, "share_of_its_oxygens_on_Si": 0.56, "share_of_its_oxygens_on_Hf": 0.48}, "In": {"effective_coordination_number": 5.38, "oxygen_bond_angstrom": 2.174, "share_of_its_oxygens_on_Si": 0.75, "share_of_its_oxygens_on_Hf": 0.25}}, "Si_O_Si_bridges": 39, "oxygens_on_one_Si": 18, "O_O_bonds": 0}, "structure_from_the_learned_potentials": {"cell_angstrom": [10.5, 10.5, 30.0], "elements": "Si O Si O O O O Si Si Si O Si Si O O O O O Si O O O Si Si O O Si O O Si Si O Si O O O O O Si O O Si O O O O O Si Si O O O O Si Si O O O O O O Si Si O O O O Si O Si O O O Hf Hf O Hf Hf O Hf Hf O O O O O O O O O Hf Hf Hf O O O O O O O Hf Hf Hf Hf O O O O Hf O O O Hf O O Hf O O O O O Hf O O O O O Hf O O O O Hf O Hf Hf Hf Hf O O O O O Hf Gd O Gd Gd O O In O In O O Gd O O O O Gd O O Gd", "tags": "11111001000011011001110101010110000100111000010100101100000111001011101122211121121121111122211112121112121211111212221211212212111211111211122111111111111111111111", "positions_angstrom": [[6.201, 6.059, 9.845], [10.1, 9.409, 12.893], [3.298, 8.03, 14.726], [3.466, 5.334, 11.054], [7.292, 0.142, 10.183], [4.228, 0.771, 6.293], [3.615, 0.023, 8.648], [0.598, 6.902, 10.247], [8.544, 1.323, 6.409], [1.654, 8.799, 6.913], [7.317, 7.693, 6.39], [6.32, 3.353, 6.445], [7.24, 5.313, 12.622], [6.863, 2.535, 10.578], [10.498, 6.438, 8.834], [6.914, 6.243, 11.301], [2.155, 2.794, 11.841], [3.289, 8.769, 6.744], [4.272, 9.977, 7.262], [5.809, 4.784, 13.224], [1.758, 1.262, 10.065], [7.838, 5.956, 14.011], [1.027, 1.058, 6.124], [5.698, 2.951, 9.517], [3.034, 5.487, 8.31], [4.396, 2.349, 10.266], [7.544, 6.204, 7.033], [0.63, 5.92, 11.525], [8.376, 9.32, 8.273], [7.029, 1.15, 11.429], [9.214, 2.908, 12.385], [3.107, 3.1, 7.419], [0.102, 6.146, 7.254], [7.594, 2.522, 5.86], [7.888, 10.376, 5.993], [10.167, 2.752, 11.082], [9.104, 5.886, 6.726], [1.35, 9.315, 8.455], [1.194, 2.752, 10.579], [9.82, 0.089, 10.254], [3.971, 7.449, 13.359], [2.081, 4.222, 7.954], [1.308, 1.248, 7.73], [0.946, 4.78, 6.947], [2.177, 1.953, 5.346], [1.124, 0.116, 14.675], [8.712, 1.345, 8.053], [7.448, 1.474, 16.32], [7.343, 9.203, 6.993], [6.665, 4.953, 6.452], [8.262, 1.548, 12.447], [1.139, 9.95, 5.866], [5.82, 0.484, 12.262], [3.427, 6.229, 9.705], [8.544, 0.18, 9.177], [5.803, 9.532, 7.385], [6.145, 2.661, 7.923], [0.892, 7.412, 6.605], [7.179, 6.339, 8.612], [8.268, 4.188, 12.137], [1.357, 3.746, 9.327], [0.123, 9.579, 11.323], [2.012, 0.276, 8.841], [4.918, 3.121, 5.608], [2.221, 7.294, 10.043], [10.025, 1.533, 5.764], [1.717, 9.794, 11.5], [0.42, 9.225, 14.3], [5.642, 4.561, 9.654], [3.613, 2.255, 6.119], [4.868, 6.99, 9.625], [7.478, 10.394, 15.952], [1.983, 9.733, 22.805], [8.989, 8.062, 23.935], [0.25, 5.625, 22.327], [3.809, 1.657, 17.778], [9.005, 2.718, 21.716], [2.247, 5.003, 15.661], [8.999, 4.636, 22.832], [3.825, 0.42, 19.59], [5.587, 8.127, 20.224], [7.24, 6.817, 24.063], [9.968, 3.169, 13.802], [7.163, 1.201, 21.543], [5.487, 1.669, 23.51], [8.835, 9.979, 18.524], [7.362, 9.141, 20.542], [3.599, 6.3, 20.396], [9.163, 7.377, 18.302], [1.81, 4.56, 18.394], [3.73, 0.334, 23.342], [7.231, 0.333, 23.354], [5.487, 8.07, 23.929], [3.82, 4.29, 16.845], [3.732, 3.692, 21.318], [1.92, 1.993, 19.741], [5.265, 7.179, 18.469], [3.742, 9.256, 24.645], [6.696, 4.569, 16.446], [8.99, 1.666, 23.525], [0.22, 0.531, 19.464], [2.05, 2.626, 17.809], [8.489, 8.794, 16.809], [3.75, 5.628, 22.325], [0.232, 3.722, 21.296], [1.989, 1.67, 23.507], [5.495, 1.998, 19.705], [1.978, 7.163, 22.128], [0.238, 5.868, 18.257], [3.747, 1.14, 21.491], [7.278, 3.737, 21.265], [5.378, 4.576, 18.872], [1.971, 2.739, 21.733], [5.5, 4.642, 22.822], [0.149, 9.104, 20.417], [0.229, 0.332, 23.352], [5.48, 7.162, 22.123], [3.739, 6.815, 24.066], [7.202, 7.336, 16.448], [0.235, 9.252, 24.654], [6.012, 2.027, 15.751], [7.272, 0.594, 19.588], [7.229, 9.254, 24.654], [0.151, 6.387, 20.308], [1.999, 4.64, 22.824], [0.24, 6.811, 24.072], [7.291, 6.517, 20.363], [7.255, 5.626, 22.325], [9.156, 4.749, 17.806], [0.449, 5.758, 16.134], [9.887, 8.748, 15.466], [5.488, 9.734, 22.793], [5.405, 2.985, 17.686], [7.172, 1.811, 17.885], [3.762, 5.843, 18.48], [8.997, 8.001, 20.253], [5.505, 2.767, 21.695], [1.986, 8.065, 23.934], [0.512, 1.364, 17.583], [1.666, 8.091, 14.274], [0.341, 1.136, 21.526], [8.992, 7.158, 22.127], [8.983, 9.729, 22.808], [1.994, 8.116, 20.193], [3.38, 0.781, 11.604], [2.033, 7.146, 18.434], [7.228, 5.814, 18.247], [4.024, 3.713, 12.456], [1.525, 3.144, 15.884], [3.796, 8.978, 20.609], [0.154, 1.727, 15.275], [9.04, 1.708, 19.898], [2.349, 6.51, 12.451], [4.008, 9.378, 15.159], [8.728, 2.313, 15.842], [5.836, 6.077, 15.138], [2.687, 4.917, 13.796], [10.236, 8.178, 10.638], [3.525, 6.774, 15.825], [3.898, 1.738, 13.474], [8.956, 4.584, 15.562], [2.067, 9.982, 19.142], [5.548, 9.966, 19.074], [5.244, 0.458, 14.436]]}, "structure_after_r2SCAN": {"cell_angstrom": [10.5, 10.5, 30.0], "elements": "Si O Si O O O O Si Si Si O Si Si O O O O O Si O O O Si Si O O Si O O Si Si O Si O O O O O Si O O Si O O O O O Si Si O O O O Si Si O O O O O O Si Si O O O O Si O Si O O O Hf Hf O Hf Hf O Hf Hf O O O O O O O O O Hf Hf Hf O O O O O O O Hf Hf Hf Hf O O O O Hf O O O Hf O O Hf O O O O O Hf O O O O O Hf O O O O Hf O Hf Hf Hf Hf O O O O O Hf Gd O Gd Gd O O In O In O O Gd O O O O Gd O O Gd", "tags": "11111001000011011001110101010110000100111000010100101100000111001011101122211121121121111122211112121112121211111212221211212212111211111211122111111111111111111111", "positions_angstrom": [[6.092, 6.172, 9.746], [10.038, 9.656, 12.816], [3.152, 8.747, 14.941], [3.534, 5.812, 11.112], [7.333, 0.19, 10.24], [4.228, 0.771, 6.293], [3.615, 0.023, 8.648], [0.58, 6.994, 10.212], [8.544, 1.323, 6.409], [1.654, 8.799, 6.913], [7.317, 7.693, 6.39], [6.32, 3.353, 6.445], [7.116, 5.554, 12.453], [6.769, 2.591, 10.516], [10.498, 6.438, 8.834], [6.756, 6.519, 11.182], [2.052, 2.932, 11.777], [3.289, 8.769, 6.744], [4.272, 9.977, 7.262], [5.676, 5.125, 13.102], [1.669, 1.199, 10.124], [7.756, 6.337, 13.751], [1.027, 1.058, 6.124], [5.618, 3.038, 9.469], [3.034, 5.487, 8.31], [4.284, 2.41, 10.107], [7.544, 6.204, 7.033], [0.805, 6.216, 11.598], [8.376, 9.32, 8.273], [6.982, 1.261, 11.415], [9.071, 3.158, 12.232], [3.107, 3.1, 7.419], [0.102, 6.146, 7.254], [7.594, 2.522, 5.86], [7.888, 10.376, 5.993], [10.042, 2.853, 10.96], [9.104, 5.886, 6.726], [1.35, 9.315, 8.455], [1.089, 2.748, 10.532], [9.859, 0.128, 10.204], [3.981, 8.193, 13.612], [2.081, 4.222, 7.954], [1.308, 1.248, 7.73], [0.946, 4.78, 6.947], [2.177, 1.953, 5.346], [0.947, 0.835, 14.321], [8.712, 1.345, 8.053], [7.158, 2.36, 16.132], [7.343, 9.203, 6.993], [6.665, 4.953, 6.452], [8.162, 1.783, 12.44], [1.139, 9.95, 5.866], [5.741, 0.647, 12.252], [3.392, 6.395, 9.607], [8.544, 0.18, 9.177], [5.803, 9.532, 7.385], [6.145, 2.661, 7.923], [0.892, 7.412, 6.605], [7.179, 6.339, 8.612], [8.091, 4.409, 11.903], [1.331, 3.712, 9.282], [0.096, 9.591, 11.272], [2.012, 0.276, 8.841], [4.918, 3.121, 5.608], [2.161, 7.437, 9.825], [10.025, 1.533, 5.764], [1.756, 9.543, 11.523], [0.328, 9.863, 14.23], [5.545, 4.654, 9.628], [3.613, 2.255, 6.119], [4.824, 7.137, 9.373], [7.213, 11.253, 15.798], [1.638, 10.812, 22.529], [8.644, 9.14, 23.659], [-0.095, 6.704, 22.051], [3.452, 2.497, 17.591], [8.658, 3.794, 21.45], [1.923, 5.864, 15.559], [8.654, 5.714, 22.556], [3.557, 1.425, 19.377], [5.282, 9.153, 19.96], [6.895, 7.896, 23.787], [9.852, 3.58, 13.573], [6.831, 2.289, 21.29], [5.142, 2.748, 23.233], [8.514, 10.918, 18.317], [7.043, 10.178, 20.344], [3.277, 7.413, 20.113], [8.823, 8.328, 18.067], [1.586, 5.659, 17.967], [3.385, 1.413, 23.066], [6.886, 1.412, 23.078], [5.142, 9.149, 23.653], [3.366, 4.774, 16.508], [3.388, 4.784, 21.058], [1.5, 3.164, 19.461], [5.015, 8.196, 18.225], [3.397, 10.335, 24.369], [6.256, 5.367, 16.307], [8.645, 2.744, 23.249], [-0.118, 1.545, 19.243], [1.766, 3.591, 17.558], [8.223, 9.667, 16.601], [3.405, 6.707, 22.049], [-0.118, 4.796, 21.049], [1.644, 2.748, 23.231], [5.158, 3.018, 19.474], [1.633, 8.242, 21.852], [-0.046, 6.916, 18.022], [3.37, 2.24, 21.232], [6.927, 4.816, 20.992], [4.897, 5.555, 18.542], [1.628, 3.824, 21.473], [5.155, 5.721, 22.546], [-0.2, 10.146, 20.193], [-0.116, 1.41, 23.076], [5.135, 8.241, 21.847], [3.394, 7.894, 23.79], [7.002, 8.18, 16.072], [-0.11, 10.33, 24.378], [5.723, 2.82, 15.505], [6.962, 1.596, 19.377], [6.884, 10.333, 24.378], [-0.202, 7.411, 20.058], [1.654, 5.718, 22.548], [-0.105, 7.89, 23.796], [6.955, 7.557, 20.105], [6.91, 6.705, 22.049], [8.929, 5.697, 17.588], [0.18, 6.795, 15.927], [9.753, 9.672, 15.437], [5.143, 10.813, 22.517], [5.033, 3.899, 17.409], [6.819, 2.725, 17.67], [3.451, 6.935, 18.208], [8.662, 9.037, 19.99], [5.156, 3.845, 21.433], [1.641, 9.144, 23.658], [0.313, 2.188, 17.319], [1.585, 8.769, 14.381], [0.012, 2.212, 21.264], [8.647, 8.237, 21.851], [8.638, 10.808, 22.532], [1.676, 9.21, 19.972], [3.442, 1.013, 11.598], [1.635, 8.252, 18.234], [6.915, 6.716, 17.988], [3.658, 4.183, 12.636], [0.838, 4.17, 15.731], [3.505, 10.028, 20.366], [-0.069, 2.333, 15.177], [8.709, 2.735, 19.641], [2.434, 7.398, 12.284], [3.792, 10.086, 15.449], [8.508, 3.088, 15.715], [5.727, 6.78, 14.752], [2.611, 5.782, 13.77], [10.119, 8.221, 10.584], [3.279, 7.472, 16.029], [3.842, 2.111, 13.404], [9.044, 5.289, 15.362], [1.739, 11.082, 19.038], [5.263, 10.978, 18.843], [5.186, 0.908, 14.474]]}, "run_times": ["melt and quench of 2 cells with the learned potential PET-MAD, 64 runs (164 atoms): 2,525 to 8,018 s each on 4 vCPUs (AMD EPYC, Intel Xeon).", "r²SCAN relaxation in VASP, 128 runs (164 atoms): 1,011 to 12,956 s each on 16 vCPUs (AMD EPYC, Intel Xeon).", "HSE06 single point in VASP, 4 runs (164 atoms): 1,352 to 2,880 s each on 16 vCPUs (AMD EPYC)."]}